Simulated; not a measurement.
{"series": "Reduction of Sn(IV) with n × chloride, at a net charge of −1, to Sn(II), with a proton for each electron", "what_changes": "the number of ligands, n", "about": "These values are gathered from the members' own records, and the series may have further members that aren't given here. A pair of members is compared in the methods that have both. The methods disagree on it if two put it in opposite orders, each by more than any stated margin, and it's otherwise too close to tell if one is within that margin. Signs are counted likewise. A percentage is null where the mean size is within the margin. Agreement between methods doesn't show that they're right.", "quantities": [{"quantity": "standard potential against the hydrogen electrode, in V, with 12 outer waters", "methods_and_checks": ["Single points in def2-TZVPD and SMD water, with any CCSD(T) in a local approximation (DLPNO) and near its basis limit, on B3LYP-D4's structures and vibrations of the lowest forms that a learned potential proposed, at 25 °C. Any CCSD(T) has ωB97M-V's outer waters. All methods share their arrangements, which scatter by about 6 kJ/mol a solute, so small differences between members may be chance. Against 76 potentials that were measured, or follow from measured constants, ωB97M-V's values with 12 outer waters were 0.20 V off on average (34% of their mean size), with a mean error of +0.12. The other methods' average misses were: PBE0-D3(BJ) 0.19, r²SCAN-D4 0.31, CCSD(T) 0.08 (on 12). Between like-charged cases that differ only in the ion or the ligand, the 104 changes were off by 35% of their measured mean size, and 96% of the 83 of 0.2 V or more had the right sign. Within one oxidation state, the 46 changes were off by 14% of their measured mean size, and 100% of the 35 of 0.2 V or more had the right sign. The check of ωB97M-V, whose marks were 0.3 V, 50% and 85%, was passed."], "members": [{"member": "n = 1", "note": "[SnCl(OH)₄(H₂O)]⁻ + 2 H⁺ + 2 e⁻ ⇌ [SnCl(OH)₂]⁻ + 3 H₂O.", "ωB97M-V": 0.09, "PBE0-D3(BJ)": 0.21, "r²SCAN-D4": 0.04, "CCSD(T)": 0.07}, {"member": "n = 2", "note": "[SnCl₂(OH)₃(H₂O)]⁻ + 2 H⁺ + 2 e⁻ ⇌ [SnCl₂(OH)]⁻ + 3 H₂O.", "ωB97M-V": 0.15, "PBE0-D3(BJ)": 0.3, "r²SCAN-D4": 0.1, "CCSD(T)": 0.14}, {"member": "n = 3", "note": "[SnCl₃(OH)₂(H₂O)]⁻ + 2 H⁺ + 2 e⁻ ⇌ [SnCl₃]⁻ + 3 H₂O.", "ωB97M-V": 0.23, "PBE0-D3(BJ)": 0.36, "r²SCAN-D4": 0.15, "CCSD(T)": 0.22}], "agreement": {"margin": 0.05, "all methods": {"on_each_member's_sign": {"agree": 2, "disagree": 0, "too_close_to_tell": 1}, "on_each_pair's_order": {"agree": 2, "disagree": 0, "too_close_to_tell": 1}}, "PBE0-D3(BJ) against ωB97M-V": {"on_each_member's_sign": {"agree": 3, "disagree": 0}, "on_each_pair's_order": {"agree": 3, "disagree": 0}, "mean_difference": 0.133, "mean_absolute_difference_as_percent_of_the_mean_size": 85.1, "mean_absolute_difference_in_changes_between_members_as_percent_of_their_mean_size": 21.4}, "r²SCAN-D4 against ωB97M-V": {"on_each_member's_sign": {"agree": 2, "disagree": 0, "too_close_to_tell": 1}, "on_each_pair's_order": {"agree": 2, "disagree": 0, "too_close_to_tell": 1}, "mean_difference": -0.06, "mean_absolute_difference_as_percent_of_the_mean_size": 38.3, "mean_absolute_difference_in_changes_between_members_as_percent_of_their_mean_size": 21.4}, "CCSD(T) against ωB97M-V": {"on_each_member's_sign": {"agree": 3, "disagree": 0}, "on_each_pair's_order": {"agree": 3, "disagree": 0}, "mean_difference": -0.0133, "mean_absolute_difference_as_percent_of_the_mean_size": 8.5, "mean_absolute_difference_in_changes_between_members_as_percent_of_their_mean_size": 7.1}}}, {"quantity": "standard potential against the hydrogen electrode, in V, with no outer waters", "methods_and_checks": ["Single points in def2-TZVPD and SMD water, with any CCSD(T) in a local approximation (DLPNO) and near its basis limit, on B3LYP-D4's structures and vibrations of the lowest forms that a learned potential proposed, at 25 °C. Each species' form was chosen by ωB97M-V, allowing for outer waters, and so needn't be its lowest without them, or in another method. Against 76 potentials that were measured, or follow from measured constants, ωB97M-V's values with no outer waters were 0.47 V off on average (83% of their mean size), with a mean error of +0.43. The other methods' average misses were: PBE0-D3(BJ) 0.36, r²SCAN-D4 0.27, LC-ωPBE-D3(BJ) 0.44, CCSD(T) 0.29 (on 12). Between like-charged cases that differ only in the ion or the ligand, the 104 changes were off by 29% of their measured mean size, and 99% of the 83 of 0.2 V or more had the right sign. Within one oxidation state, the 46 changes were off by 18% of their measured mean size, and 100% of the 35 of 0.2 V or more had the right sign. The check of ωB97M-V, whose marks were 0.3 V, 50% and 85%, was missed."], "members": [{"member": "n = 1", "note": "[SnCl(OH)₄(H₂O)]⁻ + 2 H⁺ + 2 e⁻ ⇌ [SnCl(OH)₂]⁻ + 3 H₂O.", "ωB97M-V": 0.31, "PBE0-D3(BJ)": 0.39, "r²SCAN-D4": 0.22, "LC-ωPBE-D3(BJ)": 0.25, "CCSD(T)": 0.3}, {"member": "n = 2", "note": "[SnCl₂(OH)₃(H₂O)]⁻ + 2 H⁺ + 2 e⁻ ⇌ [SnCl₂(OH)]⁻ + 3 H₂O.", "ωB97M-V": 0.39, "PBE0-D3(BJ)": 0.47, "r²SCAN-D4": 0.29, "LC-ωPBE-D3(BJ)": 0.31, "CCSD(T)": 0.37}, {"member": "n = 3", "note": "[SnCl₃(OH)₂(H₂O)]⁻ + 2 H⁺ + 2 e⁻ ⇌ [SnCl₃]⁻ + 3 H₂O.", "ωB97M-V": 0.47, "PBE0-D3(BJ)": 0.56, "r²SCAN-D4": 0.38, "LC-ωPBE-D3(BJ)": 0.39, "CCSD(T)": 0.47}], "agreement": {"margin": 0.05, "all methods": {"on_each_member's_sign": {"agree": 3, "disagree": 0}, "on_each_pair's_order": {"agree": 3, "disagree": 0}}, "PBE0-D3(BJ) against ωB97M-V": {"on_each_member's_sign": {"agree": 3, "disagree": 0}, "on_each_pair's_order": {"agree": 3, "disagree": 0}, "mean_difference": 0.0833, "mean_absolute_difference_as_percent_of_the_mean_size": 21.4, "mean_absolute_difference_in_changes_between_members_as_percent_of_their_mean_size": 6.3}, "r²SCAN-D4 against ωB97M-V": {"on_each_member's_sign": {"agree": 3, "disagree": 0}, "on_each_pair's_order": {"agree": 3, "disagree": 0}, "mean_difference": -0.0933, "mean_absolute_difference_as_percent_of_the_mean_size": 23.9, "mean_absolute_difference_in_changes_between_members_as_percent_of_their_mean_size": 6.3}, "LC-ωPBE-D3(BJ) against ωB97M-V": {"on_each_member's_sign": {"agree": 3, "disagree": 0}, "on_each_pair's_order": {"agree": 3, "disagree": 0}, "mean_difference": -0.0733, "mean_absolute_difference_as_percent_of_the_mean_size": 18.8, "mean_absolute_difference_in_changes_between_members_as_percent_of_their_mean_size": 12.5}, "CCSD(T) against ωB97M-V": {"on_each_member's_sign": {"agree": 3, "disagree": 0}, "on_each_pair's_order": {"agree": 3, "disagree": 0}, "mean_difference": -0.01, "mean_absolute_difference_as_percent_of_the_mean_size": 2.6, "mean_absolute_difference_in_changes_between_members_as_percent_of_their_mean_size": 12.5}}}]}